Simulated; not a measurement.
{"step": "O3* → O2* + O*", "covered_by": "acac*, 3 in the cell, or 1.9 a nm²", "abbreviations": {"acac": "acetylacetonate, C5H7O2"}, "face": "Rh(111)", "about": "Part of a network of reactions for the thermal atomic layer deposition of Rh on itself. The slab was cut from the crystal at rev-vdW-DF2's lattice (a = 3.811 Å), and is 6.6 Å thick, with its lowest 50% of atoms held. In rev-vdW-DF2's tests of this slab with Cl, CO and an adatom, a finer k-mesh than the energies' moved an energy of adsorption by up to 0.01 eV (0.6%), a wider cell (where the site was the same) by 0.04 eV (2.1%), and more held layers by 0.06 eV (3.0%), where the percentages are of those energies' mean size. The clean slab has no moment in rev-vdW-DF2, but r²SCAN+rVV10 has a magnetic state that is 3 meV an atom lower, which isn't used.", "method": "Plane-wave PAW DFT in our DFT code. rev-vdW-DF2 made the structures and vibrations, from starts that learned potentials proposed, and r²SCAN+rVV10, optB88-vdW and RPBE are single points on those structures. optB88-vdW is close kin to rev-vdW-DF2, so their agreement shows little. RPBE has no dispersion, so it binds large fragments too weakly, to the slab and to each other. A star marks what is adsorbed. Energies are electronic, with no zero-point energy unless they say so. PET-MAD ran with D3 dispersion. The slab is Rh100, with its lowest 50 atoms held, in a cell of 1.57 nm² by 25 Å, with a dipole correction. Its k-mesh is 2×2 shifted for structures and 3×3 for energies, which are extrapolated from a Gaussian smearing of 0.2 eV. Each energy had a search for lower electronic states. rev-vdW-DF2's also tested for a magnet, and the other methods have spin only where it found one. In a bond or a structure the slab's atoms are marked (s) and the layer's (l), and z is from the slab's highest atom under the layer alone. Atoms count as bonded within 1.22 times the sum of their covalent radii plus 0.1 Å, and hollows of different stacking aren't told apart. Wavenumbers are with the slab held still, so by the reduced mass the stretch of a bond to one of its atoms is too low, by up to about half where that atom is much the lighter. The layer is held still too, so the stretch of a heavy atom's bond to one of its light atoms can be several times too low. The layer's copies are spectators, and whatever the equation names is added to them. Every structure has that same count, which stay whole on the slab but are arranged anew, and its energy is taken against the layer alone, as its own search arranged it, which needn't be the lowest way. What is added can squeeze the spectators into the rest of a small cell, which can cost more than on a wide face at this coverage. Only a metal atom that is added, bare or in a complex, may bond to spectators, and not if one of its ligands is their like. Any other bond to one counts as another species, and so as another step. Whether such a layer would form, or last at a process's temperature, isn't tested here. Each reactant and product is at its lowest found, in a cell of its own with the whole layer. But O3* was sought by landing the free molecule, so a lower form may lie behind a barrier. A path may pass through such a form, and the values still count from the given one.", "the_layer_alone_in_rev-vdW-DF2": {"copies_by_their_bonds": {"C to 1 Rh (×3); O to 1 Rh; O to 2 Rh": 3}}, "search": "The learned potential PET-MAD began 18 scans and 40 guesses with the bonds half made, tried tops in 80 further arrangements of the spectators, and refined the lowest. DFT tried 3 of its lowest paths, and a lower one may exist. Moves between sites, of the spectators too, are taken to be faster than the step.", "known_errors": ["Against 15 barriers of small molecules on Ru, Rh, Ir and NiAl, derived from measurements (three are those of functionals that match molecular beams, one of them RPBE), the mean absolute error was 0.41 eV (46% of the mean size) in rev-vdW-DF2, 0.50 (55%) in r²SCAN+rVV10, 0.35 (39%) in optB88-vdW and 0.16 (18%) in RPBE. On average rev-vdW-DF2 put the 7 from the gas 0.56 eV (77%) too low, the 5 splittings on the surface 0.29 eV (31%) too low and the 3 recombinations 0.28 eV (22%) too high. In rev-vdW-DF2, 29 differences between them of over 0.2 eV (0.87 on average) were 58% off, and 86% had the right sign. So rev-vdW-DF2 missed our pass mark (0.2 eV and 25%, with differences under 50% off and 85% right in sign). RPBE met it. Trends between faces are barely tested. No measured case had a halogen, a precursor or a large ligand, or was on Mo or a silicide.", "That check is of clean faces. Among spectators only two values were checked, water's binding among O on Ru and CO's barrier to burning among O on Rh (with 0.44 of a layer, against the measured 0.5), and the mean absolute error was 0.18 eV (20% of the mean size) in rev-vdW-DF2, 0.33 (37%) in r²SCAN+rVV10, 0.18 (21%) in optB88-vdW and 0.27 (30%) in RPBE. These are too few for a pass.", "A lower arrangement may exist. A fragment that is no step's reactant has seldom had such a start.", "Of 161 random states and tops on covered faces, a search twice as long from another seed found one lower by over 0.1 eV for 29 (18%), by 1.12 eV at most, and only a higher one for 25. It found one for 1 of the 2 that had none.", "In 14 random cases with no spin in the narrower cells, VASP's r²SCAN+rVV10 gave the saddles' heights over their two ends within 0.008 eV of this program's on average (1.0% of their mean size), and 0.04 eV at worst."], "outcome": "On the lowest proposed path DFT found no saddle, and its start relaxed straight to the products. The top is no stationary point: DFT relaxed it with its reacting coordinates held where PET-MAD's path was highest, and with springs on any other bond within the adsorbate that was about to part.", "top_above_the_free_molecule_eV": {"covered": {"rev-vdW-DF2": -2.86, "r²SCAN+rVV10": -3.32, "optB88-vdW": -3.06, "RPBE": -1.88, "range": "1.44 eV, 52% of their mean size (0.46 eV without RPBE)", "signs": "agree"}}, "top_above_the_products_eV": {"covered": {"rev-vdW-DF2": 2.42, "r²SCAN+rVV10": 2.56, "optB88-vdW": 2.35, "RPBE": 2.15, "range": "0.41 eV, 17% of their mean size (0.21 eV without RPBE)"}}, "entrance": "PET-MAD pressed the molecule through the layer onto the slab and lifted it off in several ways, and DFT relaxed only the highest point of the lowest one or two, with the height of its centre held and springs that keep its bonds from stretching far, which can raise it. A point whose layer then moved by over 0.8 Å is passed over, so the easiest way in may be lower. It lay 5.5 Å from the slab, and at -0.44 eV against the free molecule in rev-vdW-DF2. So no clear barrier over the gas was seen, but the potential may hide one further in. The layer moved by up to 0.3 Å in that relaxation, so a point further in may lie higher.", "rates": {"about": "By transition-state theory, at kT/h over the highest in free energy of the top and the two sides, with no tunnelling, diffusion or count of equivalent paths. Where two fragments meet, a constant is per site, and is to be multiplied by both coverages. The adsorbate's atoms vibrate harmonically on a rigid slab, with imaginary modes and those under 50 cm⁻¹ raised to that, which understates the entropy of what is loosely bound. They leave out the layer's own vibrations and the entropy of its arrangements. The reactants apart have no energy here, so no rise to them is counted.", "°C": [200, 300, 400], "backward": {"rev-vdW-DF2_zero_point_change_to_the_top_eV": -0.03, "rev-vdW-DF2_prefactor_over_the_top_at_300_°C_per_s": "2.0e+13", "log10_rate_constant_per_s": {"rev-vdW-DF2": [-12.2, -7.7, -4.6], "r²SCAN+rVV10": [-13.7, -9.0, -5.6], "optB88-vdW": [-11.5, -7.1, -4.1], "RPBE": [-9.4, -5.4, -2.6], "range": [4.3, 3.6, 3.0], "range_without_RPBE": [2.2, 1.9, 1.5]}}}, "in_rev-vdW-DF2": {"apart": {"O*": "O to 3 Rh", "O2*": "O to 1 Rh; O to 2 Rh"}, "along_the_path": {"top": {"eV_against_the_top_on_the_structures_mesh": 0.0, "parting_O2–O3_Å": 1.61, "bonded": "O to 1 Rh (×3)"}, "after": {"eV_against_the_top_on_the_structures_mesh": -2.17, "parting_O2–O3_Å": 3.33, "bonded": "O to 1 Rh (×2); O to 3 Rh"}}, "at_the_top": {"bonds_to_the_slab_Å": {"O1–Rh(s)": [2.04], "O2–Rh(s)": [2.2], "O3–Rh(s)": [1.94]}, "own_bonds_Å": {"O1–O2": 1.39, "O2–O3": 1.61}, "bader_charge_e": -1.01, "bader_charges_e": {"O1": -0.38, "O2": -0.14, "O3": -0.49}, "work_function_eV": {"the_layer_alone": 4.37, "with_it": 4.42}, "wavenumbers_cm-1": "335i 75 152 184 305 416 482 508 751", "to_the_nearest_spectators_Å": ["O1–H(l) 2.41", "O2–H(l) 2.43", "O1–H(l) 3.72"], "structure_Å": "O1 0.00 0.00 1.84; O2 -1.33 0.40 1.86; O3 -1.38 2.00 1.69; Rh(s) 0.60 -0.05 -0.11; Rh(s) -2.05 -0.02 -0.17; Rh(s) -0.76 2.35 -0.12; H(l) 1.25 1.95 2.48; H(l) -3.56 -0.41 2.40; H(l) 0.92 -3.56 2.41"}}, "notes": ["O3* has no energy on this layer, as no state was found in which both stay whole, with no bond between them that would count as another species.", "On the clean face's lowest proposed path DFT found no saddle, as it only falls towards the products, so there is no top to compare.", "Some of the clean face's values are from a cell of another width."], "run_times": ["a search for a fragment's layers with the learned potential PET-MAD (226 atoms): 5,466 s on 16 vCPUs (AMD EPYC).", "anneals by molecular dynamics, and relaxations with a learned potential, and not DFT (142 atoms): 129 s on one shared H100.", "relaxations with a learned potential, and not DFT (142 atoms): 2 s on one shared H100.", "rev-vdW-DF2 relaxation of a slab in our DFT code, 5 runs (142 atoms): 173 to 250 s each on 16 vCPUs (AMD EPYC).", "a run of our DFT code that needed more memory (142 atoms): 953 s on 16 vCPUs (AMD EPYC).", "rev-vdW-DF2 single point on a slab in our DFT code, with a search for lower electronic states (142 atoms): 484 s on 32 vCPUs (AMD EPYC).", "a search for a fragment's poses with the learned potential PET-MAD (103 atoms): 1,157 s on 16 vCPUs (AMD EPYC).", "a search for a step's saddles with the learned potential PET-MAD, 2 runs (103 to 145 atoms): 1,159 to 4,896 s each on 16 vCPUs (AMD EPYC, Intel Xeon).", "a search for a fragment's poses among spectators with the learned potential PET-MAD (145 atoms): 1,027 s on 16 vCPUs (AMD EPYC).", "rev-vdW-DF2 search for a saddle and its ends in our DFT code, with the learned potential PET-MAD choosing the steps (145 atoms): 4,563 s on 16 vCPUs (Intel Xeon).", "rev-vdW-DF2 single point on a slab in our DFT code, with a search for lower electronic states, 3 runs (142 to 145 atoms): 87 to 1,398 s each on 16 vCPUs (AMD EPYC).", "r²SCAN+rVV10 single point on a slab in our DFT code, with a search for lower electronic states, 2 runs (142 to 145 atoms): 474 to 516 s each on 16 vCPUs (AMD EPYC).", "optB88-vdW single point on a slab in our DFT code, with a search for lower electronic states, 2 runs (142 to 145 atoms): 153 to 188 s each on 16 vCPUs (AMD EPYC).", "RPBE single point on a slab in our DFT code, with a search for lower electronic states, 2 runs (142 to 145 atoms): 143 to 150 s each on 16 vCPUs (AMD EPYC).", "rev-vdW-DF2 force constants of an adsorbate by finite differences in our DFT code (145 atoms): 1,991 s on 16 vCPUs (Intel Xeon)."]}